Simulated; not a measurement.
{"formula": "RbRaNbS4", "space_group": "P2_1/m", "property": "relaxed structure and formation energy", "method": {"name": "r²SCAN+rVV10", "program": "dft", "known_error": "On compounds with a large volume per atom in our tests, it missed measured formation enthalpies by 0.06 eV per atom and volumes by 1.7% on average."}, "notes": ["A learned potential took the relaxation's first steps, and DFT finished it. No distortion of lower symmetry was looked for, except any that an order of spins or orbitals brings, so the crystal may be unstable against one.", "The values with spin–orbit coupling rest on a further run, with no atom moved. All the others leave it out.", "The hull is built from a list of measured and predicted phases of these elements, in the same method. Most of those were relaxed by a learned potential and then loosely by DFT, which in a few left the potential's cell as it was.", "In our tests the cohesive energies of 22 transition metals missed by 0.4 eV per atom on average, and a compound carries its elements' errors in proportion.", "A label such as S1 counts that element's sites, in the structure's order.", "The formation energy is relative to bcc Rb, bcc Ra, bcc Nb and orthorhombic S₈.", "Our list of phases has no other structure of this formula, so none was compared.", "Nearly all the compounds of Ra from which the hull is built are copies of like elements' compounds, so a missing competing phase is likelier than usual.", "Radium has no stable isotope, so this crystal is radioactive.", "The gap in r²SCAN+rVV10 is typically 20 to 30% too narrow, by our tests."], "structure": {"cell": {"a": 7.173, "b": 6.984, "c": 9.264, "beta": 108.41}, "sites": [["Rb", "2e", 0.1905, 0.25, 0.422], ["Ra", "2e", 0.276, 0.25, 0.9572], ["Nb", "2e", 0.6929, 0.25, 0.7865], ["S", "2e", 0.8591, 0.25, 0.0429], ["S", "2e", 0.9046, 0.25, 0.6487], ["S", "4f", 0.5099, 0.0071, 0.2638]], "relaxed_in": "r²SCAN+rVV10", "before_relaxation": {"source": "a guess, made by putting other elements into another crystal's structure, with its cell estimated from like compounds, by learned potentials and a fit to DFT's volumes", "space_group": "P2_1/m", "cell": {"a": 7.325, "b": 7.002, "c": 9.271, "beta": 106.95}, "sites": [["Rb", "2e", 0.2114, 0.25, 0.4323], ["Ra", "2e", 0.2667, 0.25, 0.9498], ["Nb", "2e", 0.7016, 0.25, 0.7914], ["S", "2e", 0.8646, 0.25, 0.0445], ["S", "2e", 0.9048, 0.25, 0.6475], ["S", "4f", 0.4975, 0.0047, 0.254]]}}, "values": {"formation_energy_eV_per_atom": -1.649, "energy_above_hull_meV_per_atom": 0, "cohesive_energy_eV_per_atom": 4.73, "band_gap_eV": 2.61, "gap_is_direct": false, "least_direct_gap_eV": 2.66, "density_g_per_cm3": 4.02, "volume_Å3_per_atom": 31.45, "magnetic_order": "none", "formation_energy_with_spin_orbit_eV_per_atom": -1.649, "band_gap_with_spin_orbit_eV": 2.61, "least_direct_gap_with_spin_orbit_eV": 2.66, "dimensions_of_bonding": 3, "is_polar": false, "nearest_neighbours_Å": {"Nb–S": 2.26, "Ra–S": 3.23, "Rb–S": 3.37}, "neighbours": {"Rb": "8 S at 3.37 to 3.58 Å", "Ra": "9 S at 3.23 to 4.00 Å and 2 Nb at 3.80 and 3.98 Å", "Nb": "4 S (2 at 2.26, 1 at 2.27 and 1 at 2.30 Å) [NbS₄ tetrahedron, angles 105 to 113°]", "S1": "1 Nb at 2.30 Å, 4 Ra (1 at 3.33, 2 at 3.62 and 1 at 4.00 Å) and 1 Rb at 3.57 Å", "S2": "1 Nb at 2.27 Å, 1 Ra at 3.23 Å and 3 Rb (1 at 3.37 and 2 at 3.58 Å)", "S3": "1 Nb at 2.26 Å, 2 Ra at 3.28 and 3.43 Å and 2 Rb at 3.52 Å"}, "lowest_mixture_of_other_formulas": [{"formula": "Rb3NbS4", "space_group": "Pnma", "share_of_atoms": 0.381, "formation_energy_eV_per_atom": -1.472, "structure_is_from": "the Materials Project"}, {"formula": "Ra8Nb7S24", "space_group": "P2_1/c", "share_of_atoms": 0.323, "formation_energy_eV_per_atom": -1.736, "structure_is_by_analogy": true}, {"formula": "Ra11Nb6S28", "space_group": "P1", "share_of_atoms": 0.28, "formation_energy_eV_per_atom": -1.739, "structure_is_by_analogy": true}, {"formula": "RaS", "space_group": "Fm-3m", "share_of_atoms": 0.017, "formation_energy_eV_per_atom": -2.289, "structure_is_by_analogy": true}], "energy_above_that_mixture_meV_per_atom": -4}, "notes_on_the_results": {"notes": ["Through its 9 S, Ra shares faces with 2 Ra and 1 Nb, edges with 2 Ra and 3 Nb, and corners with 4 Ra. Through its 4 S, Nb shares a face with 1 Ra, and edges with 3 Ra. That count leaves out Rb.", "The relaxed crystal is itself among the listed phases, one built by analogy with a form of RbBaNbS₄.", "No moments survive from a start with parallel spins.", "The band gap is indirect, from a point near k = (0.41, 0, 0.21) to Γ. The least direct gap lies at Γ. Here k is in the reciprocal axes of the conventional cell."]}, "run_times": {"relaxation_and_ground_state": ["The learned potential PET-MAD, first guess at the structure, which DFT may not use (14 atoms): 9 s on 4 vCPUs (AMD EPYC).", "r²SCAN+rVV10 single point, 2 runs (14 atoms): 44 s (18 k-points) and 1.8 min (24 k-points, spin-polarised) on 4 vCPUs (Intel Xeon).", "r²SCAN+rVV10 single point (14 atoms, 90 k-points): 21 s on 16 vCPUs (Intel Xeon).", "r²SCAN+rVV10 relaxation (14 atoms, 24 k-points, 8 steps): 83 s on 16 vCPUs (Intel Xeon).", "r²SCAN+rVV10 single point with band energies, 3 runs (14 atoms, 24 k-points): from 15 s (bands at 23 k-points) to 24 s (bands at 76 k-points) on 16 vCPUs (Intel Xeon), summing to 61 s.", "r²SCAN+rVV10+SOC single point with band energies (14 atoms, 18 k-points, bands at 12 k-points): 1.9 min on 16 vCPUs (Intel Xeon).", "Together these used 86 vCPU-minutes."]}}